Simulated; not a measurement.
{"formula": "AgAlTeSe", "space_group": "I2_12_12_1", "property": "point defect", "of": {"defect": "Te on Se's site"}, "method": {"name": "DD-RSH-CAM supercell at one k-point, with the atoms held where r²SCAN+rVV10 left them after a search in PBEsol, and corrected for its size", "program": "VASP 6.6.1, with our DFT code for the band gap and the permittivities, and pydefect 0.10.1 for the correction"}, "notes": ["Charges from +2 to −2 were calculated, in a supercell of 48 atoms whose images lie 11.4 Å apart. There, at one mean-value k-point, away from Γ, VASP relaxed 13 defect structures with PBEsol, and then, with r²SCAN+rVV10, the best at each charge that the defect held. A relaxation stops, often at its first step in the second functional, once it is predicted to gain under 4 meV more in the first or 8 meV in the second, and that gain is counted. One that runs out of steps may have up to 50 meV left. The size correction (after Kumagai and Oba) uses a static permittivity of 8.8 to 9.2 by axis.", "An electron that might trap itself beside it wasn't sought.", "The remaining notes are on the crystal's structure and ground state.", "r²SCAN+rVV10 puts Cu's and Ag's filled d levels too high, so such a compound's gap is typically 0.6 to 1.1 eV too narrow, and can close.", "With spin–orbit coupling a gap in r²SCAN+rVV10 is usually too narrow, so it needn't be nearer the real one than the gap without."], "caution": "Some of these results are doubtful; see the notes after them.", "values": {"stable_charges": null, "transition_levels": null}, "structure": {"cell": {"a": 6.078, "b": 6.281, "c": 11.382}, "sites": [["Ag", "4c", 0, 0.25, 0.1107], ["Al", "4c", 0, 0.25, 0.6164], ["Te", "4a", 0.7328, 0, 0.25], ["Se", "4b", 0.25, 0.9593, 0]], "relaxed_in": "r²SCAN+rVV10", "starting_structure": "a calculated one, made by putting other elements into a structure from the Materials Project or the Crystallography Open Database and relaxing it with the learned potential PET-OMat"}, "ground_state": {"method": "r²SCAN+rVV10", "program": "our DFT code", "energy_above_hull_meV_per_atom": 27, "magnetic_order": "none"}, "notes_on_the_results": {"notes": ["VASP then ran DD-RSH-CAM on two of the defect's structures and on the perfect cell, with the atoms held. Those are the states that were stable in r²SCAN or might become so, and the hybrid hasn't tested any other charge. The valence-band top is the perfect cell's highest level, moved by r²SCAN's step from its k-point to the true top, and the gap of 2.5 eV is DD-RSH-CAM's by our DFT code. These values leave out spin–orbit coupling, which narrows the ground state's gap by 0.14 eV. DD-RSH-CAM's share of exact exchange falls from 100% at short range to 14% at long range, which is the inverse of the crystal's electronic permittivity, and is half way between at 0.4 Å.", "Its levels in DD-RSH-CAM aren't settled, since at a charge of +1 a carrier has a wide orbital, which in so small a cell gains up to 0.2 eV too much by exchange with itself.", "Counting from the valence-band top, the study from r²SCAN+rVV10's energies, in HSE06's gap of 2.1 eV, has no level in the gap.", "These further numbers aren't settled. By DD-RSH-CAM's own states, at +1 and 0, (+1/0) lies 0.11 eV above the valence-band top. The energy of so spread a hole depends on the cell. At its one k-point, the perfect crystal's highest filled level lies 0.08 eV below the valence-band top, and the hole gains up to 0.24 eV by exchange with itself."], "on_the_method": {"known_error": "This sort of defect wasn't checked systematically, but donors' levels deeper than 0.1 eV were 0.4 eV from measured ones on average, and anion vacancies' 0.2 eV."}}, "run_times": {"this_property": ["Our DFT code, r²SCAN DFPT permittivity and Born charges with their ground state (8 atoms, 72 k-points, further k-points of its own for the field's response): 24 s on 16 vCPUs (AMD EPYC).", "Our DFT code, RPA@r²SCAN dielectric matrix at one q-point with its ground state (8 atoms, 4 k-points, 906 empty bands, 150 eV screening cutoff): 24 s on 16 vCPUs (AMD EPYC).", "Our DFT code, DD-RSH-CAM single point (8 atoms, 48 k-points): 49 s on 16 vCPUs (AMD EPYC).", "Our DFT code, DD-RSH-CAM's screened stand-in single point with band energies (8 atoms, 48 k-points, bands at 3 k-points): 90 s on 16 vCPUs (AMD EPYC).", "Our DFT code, r²SCAN single point, 2 runs (8 atoms): 12 s (48 k-points) and 19 s (180 k-points) on 4 vCPUs (AMD EPYC).", "Our DFT code, r²SCAN single point with band energies, 2 runs (8 atoms, 48 k-points): 9 s (bands at 4 k-points) and 21 s (bands at 76 k-points) on 4 vCPUs (AMD EPYC).", "Our DFT code, HSE06 single point with band energies (8 atoms, 48 k-points, bands at 2 k-points): 57 s on 16 vCPUs (AMD EPYC).", "Our DFT code, r²SCAN single point with band energies (8 atoms, 5×5×5 k-mesh, bands at 4 k-points): 12 s on 4 vCPUs (AMD EPYC).", "Our DFT code, r²SCAN DFPT Γ-point phonons, permittivity and Born charges with their ground state (8 atoms, 72 k-points, 6×6×6 k-mesh for the density and further k-points of its own for the field's response): 56 s on 16 vCPUs (AMD EPYC).", "pydefect, finite-size charge corrections, 13 runs: 2 to 3 s each on 4 vCPUs (Intel Xeon), summing to 29 s.", "Its runs, timed or not, include those on the perfect crystal, and the semilocal search for the defect's structures."]}}